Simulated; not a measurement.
{"formula": "InGeTe3", "space_group": "P-31m", "property": "one free layer's structure and bands, and the energy to peel it off the crystal", "method": {"name": "r²SCAN+rVV10, with HSE06 for the gap that is marked so", "program": "dft", "known_error": "In our tests its exfoliation energies lay within the wide scatter of measurements for three crystals and 35% under the one measurement for a fourth, the gaps of 11 monolayers were on average a fifth narrower than tunnelling spectra give on a substrate (which itself narrows them), and the ionisation energies of three dichalcogenides were within 0.15 eV of the usual values on a substrate, so that with the narrow gaps their affinities came out 0.4 to 0.6 eV too large, while wide-gap BN's ionisation energy was 1.5 eV too small. Those tests were all without HSE06."}, "notes": ["The layer's other figures leave out spin–orbit coupling.", "The shortest contact between the crystal's layers is Te–Te.", "The layer was relaxed with about 14 Å of vacuum between its images, keeping its symmetry, and wasn't tested for distortions or unstable vibrations. Its cell is converged to about 0.3% by its stress, with any steps made between relaxations in fixed cells.", "The space group and the ground state are the bulk crystal's, as are the sizes of the errors in the later notes, though their warnings about the method hold for the layer too.", "The remaining notes are on the crystal's structure and ground state.", "Without spin–orbit coupling, a narrow gap in r²SCAN+rVV10 of a compound of Sb, Te, Hg or Tl can be too wide as well as too narrow.", "With spin–orbit coupling a gap in r²SCAN+rVV10 is usually too narrow, so it needn't be nearer the real one than the gap without."], "caution": "Some of these results are doubtful; see the notes after them.", "structure": {"free_layer": {"layer_group_in_its_standard_setting": "p-31m", "cell": {"a": 7.145, "b": 7.145, "gamma": 120.0}, "columns": ["element", "x", "y", "height_Å"], "atoms": [["In", 0.3333, 0.6667, 0.0], ["In", 0.6667, 0.3333, 0.0], ["Ge", 0.0, 0.0, -1.204], ["Ge", 0.0, 0.0, 1.204], ["Te", 0.0, 0.3473, -1.896], ["Te", 0.3473, 0.0, -1.896], ["Te", 0.6527, 0.6527, -1.896], ["Te", 0.0, 0.6527, 1.896], ["Te", 0.3473, 0.3473, 1.896], ["Te", 0.6527, 0.0, 1.896]], "relaxed_in": "r²SCAN+rVV10"}, "bulk_crystal": {"cell": {"a": 7.145, "c": 7.215}, "sites": [["In", "2c", "1/3", "2/3", 0], ["Ge", "2e", 0, 0, 0.1667], ["Te", "6k", 0.3468, 0, 0.2639]], "relaxed_in": "r²SCAN+rVV10", "starting_structure": "a calculated one, made by putting other elements into a structure from the Materials Project or the Crystallography Open Database and relaxing it with the learned potential PET-OMat"}}, "values": {"exfoliation_energy_meV_per_Å2": 16.7, "exfoliation_energy_meV_per_atom": 74, "layer_band_gap_eV": 1.32, "layer_gap_is_direct": true, "layer_valence_top_at": "Γ", "layer_conduction_bottom_at": "Γ", "layer_band_gap_hse06_eV": 1.62, "layer_band_gap_with_spin_orbit_eV": 1.03, "layer_ionisation_energy_eV": 5.54, "layer_electron_affinity_eV": 4.22, "layer_magnetic_order": "none", "layer_thickness_between_outermost_nuclei_Å": 3.79, "layer_strain_when_freed_percent": 0.0, "layer_spacing_in_the_crystal_Å": 7.22, "shortest_contact_between_layers_Å": 4.05}, "ground_state": {"method": "r²SCAN+rVV10", "program": "dft", "energy_above_hull_meV_per_atom": 0, "magnetic_order": "none"}, "notes_on_the_results": {"notes": ["Where the edges lie is less sure than the gap, since other valleys may come close.", "In HSE06, by the DFT code, at the same positions and without spin–orbit coupling, the layer's gap is 1.62 eV, direct or nearly so. The crystal's gap in HSE06 is 1.05 eV.", "In the DFT code's r²SCAN+rVV10, the layer's gap is 1.03 eV with spin–orbit coupling and 1.32 eV without."]}, "run_times": {"this_property": ["r²SCAN+rVV10 single point, 6 runs (10 atoms): from 12 s to 53 s (both of those: 5×5×5 k-mesh) on 4 vCPUs, summing to 3.0 min.", "r²SCAN+rVV10 single point, 3 runs (10 atoms, 5×5×5 k-mesh): 7 to 9 s each on 16 vCPUs (AMD EPYC), summing to 23 s.", "r²SCAN+rVV10 relaxation in a fixed cell, 2 runs (10 atoms, 25 k-points, cell with vacuum): 17 s (3 steps) and 87 s (4 steps) on 16 vCPUs.", "r²SCAN+rVV10 single point with band energies, 2 runs (10 atoms, bands at 28 k-points, cell with vacuum): 9 s (12 k-points) and 16 s (16 k-points) on 16 vCPUs (AMD EPYC).", "r²SCAN+rVV10 single point with band energies, 2 runs (10 atoms, bands at 11 k-points, cell with vacuum): 34 s (12 k-points) and 37 s (16 k-points) on 4 vCPUs (Intel Xeon).", "HSE06 single point with band energies (10 atoms, 32 k-points, bands at 5 k-points, cell with vacuum): 3.6 min on 32 vCPUs (Intel Xeon).", "HSE06 single point with band energies (10 atoms, 4×4×4 k-mesh, bands at 6 k-points): 89 s on 16 vCPUs (AMD EPYC).", "r²SCAN+rVV10+SOC single point with band energies, 2 runs (10 atoms, 12 k-points, cell with vacuum): 80 s (bands at 8 k-points) and 2.2 min (with a search for the band edges) on 16 vCPUs (AMD EPYC).", "Together these used 4.2 vCPU-hours."]}}